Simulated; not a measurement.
{"formula": "LiY(BH4)4", "space_group": "P-42m", "property": "piezoelectric response", "method": {"name": "r²SCAN+rVV10, from the Berry phases and stresses of strained cells, the Born charges and the vibrations at Γ, at 0 K, with the response to a field in r²SCAN", "program": "dft", "known_error": "In our tests of r²SCAN on three crystals like wurtzite, d₃₃ was 2 to 20% from the measured one, and a soft crystal's coefficients, or those whose electrons' and atoms' parts largely cancel, can be much further off."}, "notes": ["The coefficients are the independent ones of one domain, in Voigt's notation, with x along a and y in the plane of a and b. e is for a held strain, and d for a free crystal. Both change sign in the inverted crystal.", "The remaining notes are on the crystal's structure and ground state.", "The gap in r²SCAN+rVV10 is typically 20 to 30% too narrow, by our tests."], "caution": "Some of these results are doubtful; see the notes after them.", "structure": {"cell": {"a": 6.128, "c": 5.538}, "sites": [["Li", "1a", 0, 0, 0], ["Y", "1d", 0.5, 0.5, 0], ["B", "4n", 0.2517, 0.2517, 0.2197], ["H", "4n", 0.131, 0.131, 0.3258], ["H", "4n", 0.2344, 0.2344, 0.9974], ["H", "8o", 0.2131, 0.4442, 0.2664]], "relaxed_in": "r²SCAN+rVV10", "starting_structure": "a calculated one from the Materials Project"}, "values": {"largest_longitudinal_e_C_per_m2": null, "largest_longitudinal_d_pC_per_N": null, "largest_shear_d_pC_per_N": null, "size_of_hydrostatic_d_pC_per_N": null, "largest_longitudinal_g_mV_m_per_N": null, "largest_thickness_coupling_k2_percent": null, "largest_shear_thickness_coupling_k2_percent": null, "largest_clamped_film_e31f_C_per_m2": null, "largest_harvesting_figure_GPa": null, "e_C_per_m2": null, "d_pC_per_N": null}, "ground_state": {"method": "r²SCAN+rVV10", "program": "dft", "energy_above_hull_meV_per_atom": 15, "magnetic_order": "none"}, "notes_on_the_results": {"notes": ["No reliable coefficients were found. With the atoms free, the lowest eigenvalue of the elastic constants, which counts a shear's constant twice, is −0.6 GPa. That rests on the vibration at 84 cm⁻¹, a small error in which would change it greatly, so the calculation can't tell whether the crystal is mechanically stable. The lowest eigenvalue belongs to the strain ε₄, with x along a and y in the plane of a and b. What the strained cells gave in r²SCAN+rVV10 follows. Those numbers are for a cell that is held in this shape, and don't count as results. Elastic constants, with the atoms free and no field: C₁₁ = 29.1, C₁₂ = 14.5, C₁₃ = 6.5, C₃₃ = 13.1, C₄₄ = −0.3 and C₆₆ = 16.5 GPa. Piezoelectric stress coefficients, with x along a and y in the plane of a and b: e₁₄ = 0.05 and e₃₆ = 0.11 C/m².", "The lowest vibration at Γ, at 36 cm⁻¹, is too near zero to tell whether the crystal would distort.", "The remaining notes are on the crystal's structure and ground state.", "The crystal's relaxation began in space group P-42c with 44 atoms in the primitive cell, and ended within 0.03 Å of the higher symmetry of space group P-42m."]}, "run_times": {"this_property": ["r²SCAN+rVV10 finite-difference Γ-point phonons with their ground state (22 atoms, 48 k-points): 29 s on 16 vCPUs (AMD EPYC).", "r²SCAN DFPT permittivity and Born charges with their ground state (22 atoms, 48 k-points, further k-points of its own for the field's response): 8 s on 16 vCPUs (AMD EPYC).", "r²SCAN+rVV10 single point with Berry-phase polarisation, 4 runs (22 atoms, 80 k-points): 7 to 23 s each on 4 vCPUs, summing to 56 s.", "r²SCAN+rVV10 single point with Berry-phase polarisation (22 atoms, 80 k-points): 4 s on 16 vCPUs (AMD EPYC).", "Together these used 15 vCPU-minutes."]}}